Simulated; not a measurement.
{"formula": "CsLaCdTe3", "space_group": "Cmcm", "property": "refractive index and optical absorption", "method": {"name": "r²SCAN+rVV10 by independent particles, moved to HSE06's gap, without excitons, local fields, phonons or spin–orbit coupling", "program": "dft", "known_error": "In our tests on 54 crystals with direct gaps over 1.2 eV, it missed the refractive index measured below the gap by 3% on average, while Abbe numbers were about a quarter too high, and absorption near the edge was often only half the measured."}, "notes": ["If p, d or f levels of Te form a band edge, spin–orbit coupling mixes them, which can brighten a weak or forbidden transition, though not one that parity forbids. r²SCAN+rVV10 misplaces the f levels of La, so the transitions from or to them are unreliable.", "The onsets share the error of HSE06's gap. In our tests on 150 semiconductors to which it gave 1 to 4 eV, HSE06 missed the measured gap by 0.3 eV on average, and was up to about 1 eV too narrow in ionic ones.", "The remaining notes are on the crystal's structure and ground state.", "The gap in r²SCAN+rVV10 is typically 20 to 30% too narrow, by our tests.", "With spin–orbit coupling a gap in r²SCAN+rVV10 is usually too narrow, so it needn't be nearer the real one than the gap without."], "caution": "Some of these results are doubtful; see the notes after them.", "values": {"refractive_index_at_long_wavelengths": 2.5, "electronic_permittivity": 6.23, "refractive_index_at_589_nm": 2.76, "refractive_index_at_589_nm_by_polarisation": {"along a": 2.82, "along b": 2.64, "along c": 2.83}, "birefringence_at_long_wavelengths": 0.131, "birefringence_at_589_nm": 0.189, "abbe_number": null, "onset_of_direct_absorption_at_1_per_μm_eV": 2.59, "onset_above_band_gap_eV": 0.18, "onset_of_direct_absorption_at_10_per_μm_eV": 3.01, "direct_absorption_at_589_nm_per_μm": 0, "efficiency_of_an_ideal_solar_cell_0.5_μm_thick_by_direct_absorption_percent": 10.1}, "structure": {"cell": {"a": 4.661, "b": 16.607, "c": 12.196}, "sites": [["Cs", "4c", 0, 0.2535, 0.25], ["La", "4a", 0, 0, 0], ["Cd", "4c", 0, 0.5397, 0.25], ["Te", "4c", 0, 0.9351, 0.25], ["Te", "8f", 0, 0.3706, 0.5549]], "relaxed_in": "r²SCAN+rVV10", "starting_structure": "a measured one from the Crystallography Open Database"}, "ground_state": {"method": "r²SCAN+rVV10", "program": "dft", "energy_above_hull_meV_per_atom": 0, "magnetic_order": "none"}, "notes_on_the_results": {"notes": ["Every transition is moved up by 0.34 eV, which makes the least direct gap 2.45 eV, as in HSE06. The band gap in HSE06 is 2.41 eV, and without phonons nothing is absorbed between the two.", "The transition across r²SCAN+rVV10's least direct gap, at Γ, is weak: its Kane energy 2|p|²/m is 0.19 eV, as a mean over polarisations (0.57 along a, 0.00 along b and 0.00 along c). The first transition at that point whose mean Kane energy is 1 eV or more lies 0.15 eV higher.", "The polarisations' onsets lie close together: their spread, from where one reaches 1 per μm to where all do, is 0.05 eV.", "Up to 9 eV, the mean ε₂, smoothed, has peaks of 10 at 4.2 eV and 8.9 at 5.4 eV.", "The mean index rises by 0.3341 from 656 to 486 nm, for an Abbe number of 5.3, which doesn't count, since the crystal absorbs at or near those wavelengths.", "Sunlight (AM1.5G) offers 7.4 mA/cm² above the band gap of 2.41 eV, of which a film 500 nm thick on a mirror, with no reflection at its front, absorbs 5.2. With only the radiative loss of a perfect absorber with that gap, a film's efficiency would be 10.1%.", "Spin–orbit coupling, which is left out, narrows the least direct gap by 0.26 eV, and may move the onsets by as much."]}, "run_times": {"this_property": ["HSE06 single point with band energies (12 atoms, 24 k-points, bands at 4 k-points): 41 s on 16 vCPUs (AMD EPYC).", "r²SCAN+rVV10 single point with independent-particle optics, 2 runs (12 atoms, 48 k-points): 38 s (1 k-point for the optics, 50 empty bands) and 11 min (103 empty bands) on 4 vCPUs (AMD EPYC).", "Together these used 57 vCPU-minutes."]}}